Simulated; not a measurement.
{"formula": "ThIBr", "space_group": "P3m1", "property": "orbital make-up of the electronic states", "method": {"name": "r²SCAN+rVV10, with Löwdin's projections of the states", "program": "our DFT code", "known_error": "In our tests on 61 crystals, our DFT code and VASP agreed within 0.05 eV on a centre and 1 point on a share nine times in ten, but another choice of orbitals often changes a share by 10 to 60% of itself, and typically moves a centre by 0.1 eV, or by 0.3 for an early metal's d and 0.7 for a metal's p."}, "notes": ["Our DFT code projects the states on free atoms' orbitals, made orthogonal by Löwdin's method, and our own script averages over energy, so counts and shares are approximate.", "A shell's centre is the mean energy of the middle 80% of its filled states, over all its element's atoms, and its marks are the means around their 10% and 90% points. Its count includes its share of the bonds, so a formally empty shell has one too.", "Energies are from the valence-band top, and states are counted down to −12 eV, or −17 for Th 6d, I 5p and Br 4p. A shell may have gaps between its marks, so its centre is a mean and needn't be a level. Weight in a distant band can pull a mark far out, and the centre too.", "The shares of the highest filled and the lowest empty state are means over any states that are degenerate with them. Those within 0.3 eV can differ, since a flatter band nearby can outweigh that state.", "In reality the 5f states of Th are much changed by spin–orbit coupling and by correlation, which are left out, so their figures are only a rough guide.", "The rest of the states lies in shells that aren't named, such as most elements' outer s, or in no orbital, as between the atoms. Most metals' empty p shells aren't projected on, so their neighbours' counts and shares take in part of that weight.", "The d shell of Th is wide enough to take in part of the neighbours' states, so its weight in the filled states can be too high.", "The f shell of Th is empty in the free atom, so its count is mixed in from other states, and its weight in the filled states depends much on the projection.", "r²SCAN puts the empty f levels of Th too low, so their share of the lowest empty states can be too high.", "The remaining notes are on the crystal's structure and ground state.", "The ground state leaves out spin–orbit coupling, which may narrow or close its gap.", "r²SCAN+rVV10 can choose the wrong magnetic order, or give one to a crystal that really has none."], "caution": "The crystal's structure or ground state is in some doubt; see the notes after the results.", "values": {"filled_shells": {"Th 6d": {"electrons_per_atom": 2.8, "centre_eV": null, "lower_mark_eV": null, "upper_mark_eV": -0.3}, "Th 5f": {"electrons_per_atom": 0.5, "centre_eV": -1.93, "lower_mark_eV": -4.6, "upper_mark_eV": -0.2}, "I 5p": {"electrons_per_atom": 5.0, "centre_eV": -3.64, "lower_mark_eV": -5.2, "upper_mark_eV": -2.2}, "Br 4p": {"electrons_per_atom": 5.2, "centre_eV": -4.44, "lower_mark_eV": -5.5, "upper_mark_eV": -3.4}}, "shares_within_0.3_eV_of_the_valence_band_top_percent": {"Th 6d": 60, "Th 5f": 22, "I 5p": 6, "Br 4p": 5, "the rest": 7}, "shares_within_0.3_eV_of_the_conduction_band_bottom_percent": {"Th 6d": 60, "Th 5f": 29, "I 5p": 3, "Br 4p": 3, "the rest": 5}, "shares_of_the_highest_filled_state_percent": {"Th 6d": 53, "Th 5f": 29, "I 5p": 6, "Br 4p": 4, "the rest": 8}, "shares_of_the_lowest_empty_state_percent": {"Th 6d": 69, "Th 5f": 20, "I 5p": 4, "Br 4p": 3, "the rest": 4}}, "structure": {"cell": {"a": 3.82, "c": 7.808}, "sites": [["Th", "1a", 0, 0, 0], ["I", "1b", "1/3", "2/3", 0.2983], ["Br", "1c", "2/3", "1/3", 0.7276]], "relaxed_in": "r²SCAN+rVV10", "starting_structure": "a calculated one from the Alexandria database"}, "ground_state": {"method": "r²SCAN+rVV10", "program": "our DFT code", "energy_above_hull_meV_per_atom": null, "magnetic_order": "antiferromagnetic", "kind_of_order_is_decided_in_this_method": false}, "notes_on_the_results": {"notes": ["Part of Th 6d lies far down, among the s bands, which pull its lower mark down to −8.5 eV, and can pull its centre too, which comes out at −2.53 eV, so neither is given as a value.", "These states are calculated without spin–orbit coupling, which would split Br 4p, I 5p, Th 5f and Th 6d, and could mix or swap the make-up of the band edges.", "The remaining notes are on the crystal's structure and ground state.", "The magnetic order is undecided, since the lowest states are too close to rank with confidence. The spin density's absolute value adds up to 0.88 μB per formula unit, and the moments within atomic spheres, without their signs, to 0.04. Before it's relaxed, this state lies 23 meV per atom below the one without spin. Another pattern of the spins is too close in energy to rank, so the pattern is in doubt, and with it the bands near the Fermi level. DFT often gives a crystal a spread spin that the real one lacks, so that spin, and any gap that it opens, may not be real.", "The lowest ferrimagnetic state lies 3.9 meV per atom above this one, with the full k-points and before either is relaxed.", "A further run with spin–orbit coupling ended with markedly other moments than the ground state's, which may or may not be the coupling's doing.", "The energy above the hull has no value, since the competing phases weren't searched for spins that no one atom holds, which could lower them too."]}, "run_times": {"this_property": ["Our DFT code, r²SCAN+rVV10 single point with density of states, 2 runs (6 atoms, 320 k-points, 2,025-point k-mesh for the density of states, spin-polarised): 2.9 to 3.5 min each on 16 vCPUs (Intel Xeon)."]}}